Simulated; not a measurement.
{"formula": "RbNiAsBr6", "space_group": "P312", "property": "refractive index and optical absorption", "method": {"name": "r²SCAN+U+rVV10 by independent particles, moved to HSE06's gap, without excitons, local fields, phonons or spin–orbit coupling", "program": "dft", "known_error": "We have no test on magnets, and in our tests on 54 other crystals with direct gaps over 1.2 eV, it missed the refractive index measured below the gap by 3% on average."}, "notes": ["In a magnet one shift for all transitions is crude, and those within an ion's own shell, which colour many such crystals, are missing.", "The onsets share the error of HSE06's gap. In our tests on 44 magnetic insulators of 3d metals, HSE06 missed the measured gap, mostly an edge of absorption, by 0.7 eV on average, and was usually too wide.", "Coordinates of k are in the reciprocal axes of the conventional cell.", "The remaining notes are on the crystal's structure and ground state.", "In our tests on five chlorides and bromides, the gap in r²SCAN with a U was up to 1.5 eV too narrow.", "r²SCAN+U+rVV10 can choose the wrong magnetic order, or give one to a crystal that really has none."], "caution": "The crystal's structure or ground state is in some doubt; see the notes after the results.", "structure": {"cell": {"a": 6.694, "c": 7.637}, "sites": [["Rb", "1a", 0, 0, 0], ["Ni", "1d", "1/3", "2/3", 0.5], ["As", "1f", "2/3", "1/3", 0.5], ["Br", "6l", 0.0106, 0.3696, 0.6956]], "relaxed_in": "r²SCAN+U+rVV10 (U = 2.4 eV on Ni)", "starting_structure": "a calculated one from the Alexandria database"}, "values": {"refractive_index_at_long_wavelengths": 2.06, "electronic_permittivity": 4.24, "refractive_index_at_589_nm": 2.16, "refractive_index_at_589_nm_by_polarisation": {"across c": 2.2, "along c": 2.1}, "birefringence_at_long_wavelengths": 0.071, "birefringence_at_589_nm": 0.093, "abbe_number": 13, "onset_of_direct_absorption_at_1_per_μm_eV": 3.89, "onset_above_band_gap_eV": 0.57, "onset_of_direct_absorption_at_10_per_μm_eV": 4.05, "direct_absorption_at_589_nm_per_μm": 0, "efficiency_of_an_ideal_solar_cell_0.5_μm_thick_by_direct_absorption_percent": 0.5}, "ground_state": {"method": "r²SCAN+U+rVV10", "program": "dft", "energy_above_hull_meV_per_atom": 72, "magnetic_order": "ferromagnetic", "kind_of_order_is_decided_in_this_method": false}, "notes_on_the_results": {"notes": ["Every transition is moved up by 0.77 eV, which makes the least direct gap 3.34 eV, as in HSE06. That is also its band gap, to within 0.02 eV.", "The transition across r²SCAN+U+rVV10's least direct gap, at a point near k = (0.33, −0.17, 0.5), is weak: its Kane energy 2|p|²/m is 0.01 eV, as a mean over polarisations (0.00 across c and 0.03 along c). The first transition at that point whose mean Kane energy is 1 eV or more lies 0.86 eV higher.", "Direct absorption that is under 1 per μm, but can still matter in a thick piece, begins at the least direct gap of 3.34 eV.", "The polarisations' onsets lie close together: their spread, from where one reaches 1 per μm to where all do, is 0.04 eV.", "Up to 10 eV, the mean ε₂, smoothed by 0.1 eV, has peaks of 11 at 4.5 eV and 8.8 at 5.8 eV.", "The remaining notes are on the crystal's structure and ground state.", "The magnetic order is undecided, since the lowest states are too close to rank with confidence."]}, "run_times": {"this_property": ["HSE06 single point with band energies (9 atoms, 3×3×3 k-mesh, bands at 6 k-points, spin-polarised): 53 s on 16 vCPUs (Intel Xeon).", "r²SCAN+U+rVV10 single point with independent-particle optics (9 atoms, 180 k-points, 100 bands, k·p interpolation between the k-points, spin-polarised): 93 s on 16 vCPUs (Intel Xeon).", "r²SCAN+U+rVV10 single point with independent-particle optics (9 atoms, 180 k-points, 1 k-point for the optics, 27 empty bands, spin-polarised): 36 s on 16 vCPUs (Intel Xeon).", "Together these used 49 vCPU-minutes."]}}